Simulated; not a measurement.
{"formula": "YbCo3P2", "space_group": "Pmmn", "property": "Bader charges", "method": {"name": "r²SCAN, with Bader's analysis of the density", "program": "our DFT code", "known_error": "In our tests on over 100 crystals, our DFT code's and VASP's mean charges of an element differed by 0.01 e in the median, and by about 0.3 e at most, in perchlorates, where our DFT code's match a calculation with all the electrons."}, "notes": ["Sites are numbered by element in the order of the structure's list, and are given only where an element's atoms differ by 0.05 e or more.", "A Bader charge is not an oxidation state: in a salt it's usually smaller, and in an alloy it also counts how the atoms share the space.", "Our own script averages the atoms' charges, and gives any maximum of the density on a bond between two like atoms of a non-metal or metalloid to those atoms.", "Electrons between the atoms, as in an electride, count as an atom's unless the density has a maximum there.", "The values leave out spin–orbit coupling.", "The remaining notes are on the crystal's structure and ground state.", "r²SCAN binds trivalent Yb too weakly, by about 0.6 eV for each Yb atom beyond its usual error, and divalent YbCl₂ by 0.4, in our tests against measurement. It also puts Yb's filled 4f levels too high, which narrows the gap of a compound of divalent Yb or closes it.", "r²SCAN can give a metal moments that are too large, or that the real one lacks, and can choose the wrong order."], "caution": "The crystal's structure or ground state is in some doubt; see the notes after the results.", "values": {"mean_charges_e": {"Yb": 1.45, "Co": 0.03, "P": -0.77}, "charges_of_unlike_sites_e": {"Co1": 0.03, "Co2": 0.4, "Co3": -0.45, "Co4": 0.08, "Co5": 0.01, "Co6": 0.05, "P1": -0.78, "P2": -0.78, "P3": -0.68, "P4": -0.84}, "mean_basin_volumes_Å3": {"Yb": 13.3, "Co": 11.1, "P": 14.9}}, "structure": {"origin_choice": 2, "cell": {"a": 3.657, "b": 10.415, "c": 12.027}, "sites": [["Yb", "2a", 0.25, 0.25, 0.0246], ["Yb", "4e", 0.25, 0.07, 0.2942], ["Co", "2a", 0.25, 0.25, 0.489], ["Co", "2b", 0.25, 0.75, 0.3435], ["Co", "2b", 0.25, 0.75, 0.7984], ["Co", "4e", 0.25, 0.1304, 0.7914], ["Co", "4e", 0.25, 0.5469, 0.0687], ["Co", "4e", 0.25, 0.5832, 0.5042], ["P", "2b", 0.25, 0.75, 0.1562], ["P", "2b", 0.25, 0.75, 0.6171], ["P", "4e", 0.25, 0.0947, 0.6076], ["P", "4e", 0.25, 0.5587, 0.8836]], "relaxed_in": "r²SCAN", "starting_structure": "a calculated one from the Materials Project"}, "ground_state": {"method": "r²SCAN", "program": "our DFT code", "energy_above_hull_meV_per_atom": 0, "magnetic_order": "ferrimagnetic"}, "notes_on_the_results": {"notes": ["The remaining notes are on the crystal's structure and ground state.", "Spin–orbit coupling takes the ground state's density of states at the Fermi level from 0.65 to 1.04 per eV per atom. So large a change may come from a sharp peak, and is then unreliable."]}, "run_times": {"this_property": ["Our DFT code, r²SCAN single point with Bader charges (36 atoms, 224 k-points, spin-polarised): 13 min on 16 vCPUs (Intel Xeon)."]}}